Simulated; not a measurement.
{"formula": "ZrTiAg", "space_group": "P4/nmm", "property": "relaxed structure and formation energy", "method": {"name": "r²SCAN", "program": "dft", "known_error": "On alloys and other crystals with few anions or none in our tests, it missed measured formation enthalpies by 0.05 eV per atom and volumes by 1.5% on average. Its competing phases and elements may have used any of our builds. Put on one zero, their energies agreed within 0.13 meV per atom in nine of ten, but about one magnetic run in fifty ended in another state."}, "notes": ["A learned potential took the relaxation's first steps, and DFT finished it. No distortion of lower symmetry was looked for, except any that an order of spins or orbitals brings, so the crystal may be unstable against one.", "The hull is built from a list of measured and predicted phases of these elements, in the same method. Most of those were relaxed by a learned potential and then loosely by DFT, which in a few left the potential's cell as it was.", "In our tests the cohesive energies of 22 transition metals missed by 0.4 eV per atom on average, and a compound carries its elements' errors in proportion.", "The states at the Fermi level are averaged over about 0.1 eV.", "The formation energy is relative to ω-Zr (lower in r²SCAN than its usual form), ω-Ti (lower in r²SCAN than its usual form) and fcc Ag.", "Our list of phases has no other structure of this formula, so none was compared."], "caution": "Some of these results are doubtful; see the notes after them.", "values": {"formation_energy_eV_per_atom": -0.05, "energy_above_hull_meV_per_atom": 32, "cohesive_energy_eV_per_atom": 4.46, "band_gap_eV": 0.0, "states_at_fermi_level_per_eV_per_atom": 0.64, "unenhanced_sommerfeld_coefficient_mJ_per_K2_per_mol_of_atoms": 1.52, "density_g_per_cm3": 7.13, "volume_Å3_per_atom": 19.17, "magnetic_order": "antiferromagnetic", "kind_of_order_is_decided_in_this_method": true, "net_moment_μB_per_formula_unit": 0.0, "dimensions_of_bonding": 3, "is_polar": false, "nearest_neighbours_Å": {"Ti–Ti": 2.78, "Ag–Ag": 2.88, "Zr–Ag": 2.94}, "neighbours": {"Zr": "5 Ag (4 at 2.94 and 1 at 3.08 Å), 5 Ti (1 at 3.00 and 4 at 3.02 Å) and 4 Zr at 3.49 Å", "Ti": "8 Ti (4 at 2.78 and 4 at 3.49 Å), 5 Zr (1 at 3.00 and 4 at 3.02 Å) and 1 Ag at 3.34 Å", "Ag": "4 Ag at 2.88 Å, 5 Zr (4 at 2.94 and 1 at 3.08 Å) and 1 Ti at 3.34 Å"}, "lowest_mixture_of_other_formulas": [{"formula": "ZrAg", "space_group": "P4/nmm", "share_of_atoms": 0.667, "formation_energy_eV_per_atom": -0.123, "structure_is_from": "the Materials Project"}, {"formula": "Ti", "share_of_atoms": 0.333}], "energy_above_that_mixture_meV_per_atom": 32}, "structure": {"origin_choice": 2, "cell": {"a": 3.495, "c": 9.417}, "sites": [["Zr", "2c", 0.25, 0.25, 0.2516], ["Ti", "2c", 0.25, 0.25, 0.933], ["Ag", "2c", 0.25, 0.25, 0.5784]], "relaxed_in": "r²SCAN", "before_relaxation": {"source": "a calculated one from the Alexandria database", "space_group": "P4/nmm", "origin_choice": 2, "cell": {"a": 3.503, "c": 9.455}, "sites": [["Zr", "2c", 0.25, 0.25, 0.2478], ["Ti", "2c", 0.25, 0.25, 0.9365], ["Ag", "2c", 0.25, 0.25, 0.5798]]}}, "notes_on_the_results": {"notes": ["Only some starts reach its moments, and DFT often gives such a metal moments that the real one lacks, so this one's may not be real.", "In its magnetic order, a distortion strains the crystal by up to 0.8% and shifts atoms by up to 0.04 Å, which is averaged out in the structure that is given."]}, "run_times": {"relaxation_and_ground_state": ["The learned potential PET-MAD, first guess at the structure, which DFT may not use (6 atoms): 9 s on 4 vCPUs (AMD EPYC).", "r²SCAN single point, 13 runs: from 6 s (6 atoms, 288 k-points, light settings) to 35 s (12 atoms, 144 k-points, spin-polarised, light settings) on 4 vCPUs (Intel Xeon), summing to 3.3 min.", "r²SCAN single point, 2 runs (12 atoms, spin-polarised): 29 s (144 k-points, light settings) and 50 s (384 k-points) on 16 vCPUs (Intel Xeon).", "r²SCAN relaxation, 2 runs (6 atoms, 324 k-points): 16 s (5 steps) and 18 s (6 steps) on 4 vCPUs (Intel Xeon).", "r²SCAN relaxation (12 atoms, 168 k-points, spin-polarised, 10 steps): 92 s on 16 vCPUs (Intel Xeon).", "r²SCAN single point with band energies (12 atoms, 384 k-points, bands at 288 k-points, spin-polarised): 67 s on 16 vCPUs (Intel Xeon).", "Together these used 80 vCPU-minutes."]}}